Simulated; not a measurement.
{"formula": "K3AuI", "space_group": "P2_1/m", "property": "relaxed structure and formation energy", "method": {"name": "r²SCAN+rVV10", "program": "our DFT code"}, "notes": ["The values with spin–orbit coupling rest on a further run, with no atom moved. All the others leave it out. In our tests on six compounds, our DFT code and VASP differed by 0.01 eV per atom on average in the coupling's effect on the formation energy.", "The hull is built from a list of measured and predicted phases of these elements, in the same method. Most of those were relaxed by a learned potential and then loosely by DFT, which in a few left the potential's cell as it was.", "In our tests the cohesive energies of 22 transition metals missed by 0.4 eV per atom on average, and a compound carries its elements' errors in proportion.", "The states at the Fermi level are averaged over about 0.1 eV.", "A label such as K1 counts that element's sites, in the structure's order.", "The formation energy is relative to bcc K, fcc Au and solid I₂.", "Our list of phases has no other structure of this formula, so none was compared."], "structure": {"cell": {"a": 9.599, "b": 4.64, "c": 9.392, "beta": 103.54}, "sites": [["K", "2e", 0.0745, 0.25, 0.228], ["K", "2e", 0.5758, 0.25, 0.8097], ["K", "2e", 0.7494, 0.25, 0.401], ["Au", "2e", 0.4192, 0.25, 0.4412], ["I", "2e", 0.2273, 0.25, 0.9162]], "relaxed_in": "r²SCAN+rVV10", "before_relaxation": {"source": "a calculated one from the Alexandria database", "space_group": "P2_1/m", "cell": {"a": 9.607, "b": 4.791, "c": 9.745, "beta": 104.98}, "sites": [["K", "2e", 0.0702, 0.25, 0.2179], ["K", "2e", 0.5717, 0.25, 0.8054], ["K", "2e", 0.7595, 0.25, 0.4192], ["Au", "2e", 0.4175, 0.25, 0.4381], ["I", "2e", 0.2258, 0.25, 0.9189]]}}, "values": {"formation_energy_eV_per_atom": -0.728, "energy_above_hull_meV_per_atom": 66, "cohesive_energy_eV_per_atom": 2.33, "band_gap_eV": 0.0, "states_at_fermi_level_per_eV_per_atom": 0.24, "unenhanced_sommerfeld_coefficient_mJ_per_K2_per_mol_of_atoms": 0.57, "density_g_per_cm3": 3.6, "volume_Å3_per_atom": 40.67, "magnetic_order": "none", "formation_energy_with_spin_orbit_eV_per_atom": -0.711, "band_gap_with_spin_orbit_eV": 0.0, "states_at_fermi_level_with_spin_orbit_per_eV_per_atom": 0.24, "dimensions_of_bonding": 3, "is_polar": false, "nearest_neighbours_Å": {"Au–Au": 2.86, "K–Au": 3.28, "K–I": 3.57}, "neighbours": {"K1": "1 Au at 3.44 Å, 3 I (1 at 3.57 and 2 at 3.71 Å) and 5 K (1 at 3.84, 2 at 4.16 and 2 at 4.20 Å)", "K2": "3 Au (2 at 3.32 and 1 at 3.44 Å), 3 I (2 at 3.65 and 1 at 3.71 Å) and 4 K (2 at 4.02 and 2 at 4.16 Å)", "K3": "3 Au (1 at 3.28 and 2 at 3.36 Å), 2 I at 3.82 Å and 5 K (1 at 3.84, 2 at 4.02 and 2 at 4.20 Å)", "Au": "2 Au at 2.86 Å (108° apart) and 7 K at 3.28 to 3.44 Å", "I": "8 K at 3.57 to 3.82 Å"}, "lowest_mixture_of_other_formulas": [{"formula": "K3Au2", "space_group": "C2/c", "share_of_atoms": 0.5, "formation_energy_eV_per_atom": -0.233, "structure_is_from": "our own calculations"}, {"formula": "KI", "space_group": "Fm-3m", "share_of_atoms": 0.4, "formation_energy_eV_per_atom": -1.693, "structure_is_from": "the Materials Project"}, {"formula": "K", "share_of_atoms": 0.1}], "energy_above_that_mixture_meV_per_atom": 66}, "notes_on_the_results": {"notes": ["DFT reaches this structure both by itself and after a learned potential has taken the relaxation's first steps. No distortion of lower symmetry was looked for, except any that an order of spins or orbitals brings, so the crystal may be unstable against one.", "No moments survive from a start with parallel spins.", "Its electrons could fill whole bands, but these overlap the next by at least 1.04 eV."], "on_the_method": {"known_error": "On compounds with a large volume per atom in our tests, it missed measured formation enthalpies by 0.06 eV per atom and volumes by 1.7% on average. Its competing phases and elements may have used any of our builds. Put on one zero, their energies agreed within 0.13 meV per atom in nine of ten, but about one magnetic run in fifty ended in another state."}}, "run_times": {"relaxation_and_ground_state": ["The learned potential PET-MAD, first guess at the structure, which DFT may not use (10 atoms): 18 s on 4 vCPUs (AMD EPYC).", "Our DFT code, r²SCAN+rVV10 single point, 3 runs (10 atoms): from 27 s (80 k-points, light settings) to 43 s (24 k-points, spin-polarised) on 4 vCPUs (Intel Xeon), summing to 1.9 min.", "Our DFT code, r²SCAN+rVV10 single point (10 atoms, 80 k-points, spin-polarised, light settings): 18 s on 16 vCPUs (Intel Xeon).", "Our DFT code, r²SCAN+rVV10 relaxation, 3 runs (10 atoms): from 11 s (240 k-points, 3 steps) to 13 s (100 k-points, 7 steps) on 16 vCPUs, summing to 36 s.", "Our DFT code, r²SCAN+rVV10 single point with band energies (10 atoms, 120 k-points, bands at 162 k-points): 22 s on 16 vCPUs (Intel Xeon).", "Our DFT code, r²SCAN+rVV10 single point with density of states (10 atoms, 48 k-points, 384-point k-mesh for the density of states): 14 s on 16 vCPUs (Intel Xeon).", "Our DFT code, r²SCAN+rVV10+SOC single point with density of states (10 atoms, 48 k-points, 384-point k-mesh for the density of states): 61 s on 16 vCPUs (Intel Xeon).", "Together these used 49 vCPU-minutes."]}}